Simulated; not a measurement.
{"material": "Fm-3m Pt(111) on Im-3m Fe(110)", "family": "joints between two conductors", "design": {"substrate": "Fe", "film": "Pt", "fit": 1}, "method": "One abrupt interface between two stoichiometric slabs in vacuum, at 0 K, with the film strained to the substrate. Indices are on the axes of each space group's standard setting. Each crystal was relaxed beforehand in r²SCAN+rVV10 in VASP. The learned potential PET-MAD ranked its faces and endings, and with D3 chose the arrangement, and but for magnetic metals and some other magnets set the film's thinning and inner displacements and each slab's far face, which DFT holds as they are. r²SCAN+rVV10 in our DFT code (PAW, 480 eV, dipole correction) relaxed up to 6 Å on each side of the interface, and the same atoms of each slab alone, for up to three pairs of endings. The values are those of the pair with the highest work of separation less the cost of its two cuts, which is the potential's less what the bare slabs gain in DFT.", "check_against_measurements": {"summary": "The works were compared with published values for 30 pairs. The 6 pairs of solid elements, whose values rest on estimated surface energies, were 0.27 J/m² off (root mean square), but the 24 of a metal on a carbide, nitride or boride, mostly measured as liquid drops and then raised by 28% (the median by which the solid metals' calculated surface energies exceed their liquids' measured surface tensions), were 1.3 J/m² too high on average, and their differences hardly beat predicting none (1.15 against 1.26 J/m²). The work functions of 41 faces, nearly all of elements, were 0.31 eV off, and 0.11 eV too low on average. Works between other compounds, and the distance, are unchecked. About a fifth of the library was added after this comparison: most of its magnets, ordered alloys and semimetals, every crystal of over 24 atoms, and those with Pr, Nd or a noble gas.", "properties": {"work of separation": {"bar": "missed, with an error in a change of 1.18 J/m², against a bar of 0.45 and 1.44 for predicting no change", "least_change_taken_as_resolved": "1.45 J/m²"}, "contact potential": {"bar": "missed, with an error in a change of 0.41 eV, against a bar of 0.30 and 0.82 for predicting no change", "least_change_taken_as_resolved": "0.45 eV"}}}, "warnings": ["Nothing tests how far the two crystals would react in time, or whether this interface could be grown. Other faces, endings or oxygen contents can give very different values."], "substrate": {"formula": "Fe", "space_group": "Im-3m", "lattice_lengths_A": [2.855, 2.855, 2.855], "face": "(110)", "cells_in_the_ending": 1, "outer_planes_before_relaxing": "Fe, Fe at 2.0 Å", "bare_work_function_eV": 5.02}, "film": {"formula": "Pt", "space_group": "Fm-3m", "lattice_lengths_A": [3.935, 3.935, 3.935], "face": "(111)", "cells_in_the_ending": 1, "outer_planes_before_relaxing": "Pt, Pt at 2.3 Å", "note": "The lattice lengths are the unstrained crystal's, and the bare levels the strained film's.", "bare_work_function_eV": 5.8}, "fit": "5 cells of Pt(111) on 6 of Fe(110), with [1-21] along [1-1-1], in 34.6 Å² and 66 atoms; the film is strained by +2.6% and +0.5% in the plane and −1.9% along its normal", "values": {"work_of_separation_J_per_m2": 5.27, "shortest_distance_across_A": 2.37, "contact_potential_eV": 0.78}, "standard_errors": {}, "definitions": {"work_of_separation_J_per_m2": "The energy to part the interface into two relaxed slabs, with the film still strained.", "shortest_distance_across_A": "The shortest distance between an atom of the substrate and one of the film.", "contact_potential_eV": "The film's work function less the substrate's, on the bare faces that join."}, "search": ["the learned potential PET-MAD, with D3's dispersion, relaxed 32 placings, and has a work of separation of 5.83 J/m² for this one", "the potential has no spin, and was given Cr in place of Fe", "in the search, ferromagnetic Fe kept its bulk's structure throughout"], "other_endings": [], "bonding": "shortest distance across 2.37 Å (Pt–Fe, the film's atom first); contacts within 1.17 times their covalent radii and 0.7 Å of both atoms' shortest: Pt–Fe 37.6 per nm² at 2.37–2.97 Å", "structure": {"cell_A": [[4.945, 0.0, 0.0], [-2.472, 6.993, 0.0], [0.0, 0.0, 38.4]], "symbols": "Fe Fe Fe Fe Fe Fe Fe Fe Fe Fe Fe Fe Fe Fe Fe Fe Fe Fe Fe Fe Fe Fe Fe Fe Fe Fe Fe Fe Fe Fe Fe Fe Fe Fe Fe Fe Pt Pt Pt Pt Pt Pt Pt Pt Pt Pt Pt Pt Pt Pt Pt Pt Pt Pt Pt Pt Pt Pt Pt Pt Pt Pt Pt Pt Pt Pt", "substrate_atoms": 36, "positions_from_the_learned_potential_A": [[0.82, 1.17, 7.46], [0.0, 0.0, 9.48], [0.82, 1.17, 11.5], [0.0, 0.0, 13.52], [0.82, 1.17, 15.54], [0.0, 0.0, 17.56], [-0.0, 3.5, 7.46], [-0.82, 2.33, 9.48], [-0.0, 3.5, 11.5], [-0.82, 2.33, 13.52], [-0.0, 3.5, 15.54], [-0.82, 2.33, 17.56], [-0.82, 5.83, 7.46], [-1.65, 4.66, 9.48], [-0.82, 5.83, 11.5], [-1.65, 4.66, 13.52], [-0.82, 5.83, 15.54], [-1.65, 4.66, 17.56], [3.3, 1.17, 7.46], [2.47, -0.0, 9.48], [3.3, 1.17, 11.5], [2.47, -0.0, 13.52], [3.3, 1.17, 15.54], [2.47, -0.0, 17.56], [2.47, 3.5, 7.46], [1.65, 2.33, 9.48], [2.47, 3.5, 11.5], [1.65, 2.33, 13.52], [2.47, 3.5, 15.54], [1.65, 2.33, 17.56], [1.65, 5.83, 7.46], [0.82, 4.66, 9.48], [1.65, 5.83, 11.5], [0.82, 4.66, 13.52], [1.65, 5.83, 15.54], [0.82, 4.66, 17.56], [1.68, 1.89, 30.94], [2.52, 0.49, 28.7], [0.88, 3.28, 26.49], [1.7, 1.89, 24.28], [2.55, 0.48, 22.05], [0.93, 0.53, 19.72], [1.68, 4.68, 30.94], [2.52, 3.28, 28.7], [0.88, 6.08, 26.49], [1.72, 4.68, 24.29], [2.52, 3.28, 22.04], [0.76, 3.29, 19.7], [-0.79, 3.29, 30.94], [0.04, 1.88, 28.7], [-1.6, 4.68, 26.49], [-0.77, 3.28, 24.28], [0.03, 1.9, 22.02], [3.21, 1.87, 19.73], [4.16, 0.49, 30.94], [2.52, 6.08, 28.7], [3.35, 1.88, 26.49], [4.18, 0.49, 24.29], [2.56, 6.12, 22.06], [1.03, 6.06, 19.68], [-0.79, 6.08, 30.94], [0.04, 4.68, 28.7], [0.88, 0.48, 26.49], [-0.75, 6.08, 24.3], [0.11, 4.7, 22.07], [-1.53, 4.71, 19.88]], "relaxed_positions_A": [[0.82, 1.17, 7.46], [0.0, 0.0, 9.48], [0.82, 1.17, 11.5], [-0.0, 0.0, 13.52], [0.82, 1.17, 15.55], [-0.08, -0.03, 17.57], [0.0, 3.5, 7.46], [-0.82, 2.33, 9.48], [0.0, 3.5, 11.5], [-0.83, 2.33, 13.52], [0.01, 3.51, 15.51], [-0.72, 2.38, 17.56], [-0.82, 5.83, 7.46], [-1.65, 4.66, 9.48], [-0.82, 5.83, 11.5], [-1.65, 4.66, 13.5], [-0.83, 5.84, 15.5], [-1.68, 4.65, 17.42], [3.3, 1.17, 7.46], [2.47, 0.0, 9.48], [3.3, 1.17, 11.5], [2.47, 0.01, 13.51], [3.3, 1.17, 15.54], [2.41, 0.01, 17.6], [2.47, 3.5, 7.46], [1.65, 2.33, 9.48], [2.47, 3.5, 11.5], [1.65, 2.32, 13.51], [2.47, 3.48, 15.49], [1.73, 2.31, 17.6], [1.65, 5.83, 7.46], [0.82, 4.66, 9.48], [1.65, 5.83, 11.5], [0.82, 4.66, 13.5], [1.63, 5.82, 15.52], [0.79, 4.66, 17.58], [1.71, 1.88, 30.93], [2.54, 0.47, 28.69], [0.9, 3.27, 26.49], [1.72, 1.88, 24.27], [2.56, 0.49, 22.06], [0.94, 0.54, 19.75], [1.71, 4.67, 30.93], [2.54, 3.27, 28.69], [0.9, 6.07, 26.49], [1.73, 4.68, 24.27], [2.54, 3.3, 22.03], [0.85, 3.3, 19.75], [-0.76, 3.27, 30.93], [0.07, 1.87, 28.69], [-1.57, 4.67, 26.49], [-0.76, 3.28, 24.28], [0.06, 1.9, 22.04], [3.31, 1.85, 19.76], [4.18, 0.48, 30.93], [2.54, 6.07, 28.69], [3.37, 1.87, 26.49], [4.2, 0.48, 24.28], [2.57, 6.11, 22.05], [0.98, 6.07, 19.75], [-0.76, 6.07, 30.93], [0.07, 4.67, 28.69], [0.9, 0.47, 26.49], [-0.74, 6.08, 24.29], [0.09, 4.7, 22.06], [-1.52, 4.71, 19.79]], "largest_force_eV_per_A": 0.035}, "run_times": ["structure search with the learned potential PET-MAD and D3 (66 atoms): 103 s on 16 vCPUs (AMD EPYC).", "r²SCAN+rVV10 relaxation of a slab in our DFT code, 3 runs (30 to 66 atoms): 28 to 815 s each on 16 vCPUs (AMD EPYC).", "r²SCAN+rVV10 single point of a slab in our DFT code, 3 runs (30 to 66 atoms): 41 to 1,485 s each on 16 vCPUs (AMD EPYC, Intel Xeon)."]}